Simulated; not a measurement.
{"film": "amorphous Al₂SiO₅", "gas": "H₂O", "method": "Plane-wave PAW DFT in VASP 6.6.1, at Γ, in fixed periodic cells with one neutral molecule or atom of the gas. The learned potential PET-MAD-S 1.6, with D3, proposed the sites and paths, and chose the optimiser's steps. Any structure here was then relaxed on r²SCAN+rVV10's own forces, with a cutoff of 400 eV and VASP's standard PAW datasets for most non-metals. Those settings also gave the vibrations, and leave multiple bonds such as N₂'s about 1% too long. Energies are single points at those structures, with more accurate datasets and a cutoff of 600 eV, in r²SCAN+rVV10, rev-vdW-DF2, PBE0-D3(BJ) and r²SCAN. The last lacks long-range dispersion, and any of them may prefer another site or path than the first's. Spin is assumed to be absent. Energies have no zero-point or thermal term, unless they say so.", "cells": "The film is modelled by 6 periodic cells, with no surface, which were chosen from 8 for a low energy, a wide gap and few dangling bonds. First the learned potential PET-MAD-S 1.6 quenched them from the melt at a median of about 70 K/ps, with springs to keep hot anions from pairing. r²SCAN, in an earlier build of our DFT code, then aged each by keeping whichever of over 100 local disturbances lowered it, and r²SCAN+rVV10 relaxed it to zero stress. This case tried 5 of them, with their atoms relaxed again in VASP.", "check_against_measurements": "This case has no verdict of its own. r²SCAN+rVV10's medians, with zero-point energy, were compared with measurements by marks that were set beforehand. For He, Ne, H₂, O₂, Ar and N₂ in plain, melt-quenched amorphous SiO₂ they're 0.07 eV from silica glass's heats of solution on average, and five bind too strongly. That passes the mark of 0.1 eV, but is 64% of their mean size, so it shows little more than that they're small. SiO₂ of ordinary density that was built by bond switching does the same.", "known_errors": "These are in r²SCAN+rVV10, with percentages of the values' mean size. A case's cells scatter by 0.12 eV (33%) on average, as a standard deviation, so a median of five is itself rough. In cells of 22 films, nearly all of light elements, eight k-points, relaxing at the final settings, or single points in a second code (our DFT code) each moved the value by at most 0.006 eV (under 2%) on average, as did eight copies of the cell with one molecule, in the learned potential. A harder search from another seed found a site more than 0.05 eV lower in 1 of 30 cells, by 0.38 eV (57% of that one).", "film_alone": {"atoms_in_a_cell": {"Al": 28, "O": 70, "Si": 14}, "density_g_per_cm3": 2.81, "median_gap_at_Γ_eV": {"r²SCAN+rVV10": 4.51, "rev-vdW-DF2": 3.9, "PBE0-D3(BJ)": 6.47, "r²SCAN": 4.6}}, "definitions": "A cell's energy of solution is that of moving one molecule or atom from the vacuum to the lowest site found in that cell, and is negative where it binds. The gas has to stay whole, with no new covalent bond, though it may bind to a metal's ion, and H₂O, NH₃, HF and H₂ to any cation. The potential relaxed it from dozens of starts in each cell, and r²SCAN+rVV10 from the lowest few of those. A real film also has rare sites that cells so small lack, which could hold the first of a gas more tightly. The gas's vibrations are harmonic, with the film held. One whose force constant is negative or under 0.05 eV/Å² is listed as soft, and is raised to that wherever it's used. The film's strain energy is that of its atoms as they stand, with the gas taken away, minus the relaxed film's. Two of the film's atoms count as bonded up to 0.33 Å beyond their covalent radii's sum, but not a metal to a metal, Si or Ge, nor two cations that only share an edge. A bond is listed as broken or made only if their distance also changes by more than 0.5 Å.", "cells_with_a_value": 5, "doubts": ["Some of these results are doubtful; see the notes after them."], "free_gas_in_r²SCAN+rVV10": {"bonds_Å": [0.964, 0.965], "wavenumbers_per_cm": [1610, 3790, 3910]}, "median_energy_of_solution_eV": {"r²SCAN+rVV10": -1.26, "rev-vdW-DF2": -1.1, "PBE0-D3(BJ)": -1.14, "r²SCAN": -1.0}, "methods_with_dispersion_agree": {"on_the_sign": true, "spread_eV": 0.16, "as_a_percent_of_r²SCAN+rVV10's": 13}, "r²SCAN+rVV10's_median_with_the_gas's_zero-point_energy_eV": -1.14, "by_cell": {"cell 1": {"energy_above_the_free_gas_eV": {"r²SCAN+rVV10": -1.04, "rev-vdW-DF2": -0.84, "PBE0-D3(BJ)": -0.91, "r²SCAN": -0.8}, "r²SCAN+rVV10": {"zero-point_energy_above_the_free_gas's_eV": 0.13, "gas's_wavenumbers_per_cm": [220, 390, 560, 740, 920, 950, 1650, 2870, 3180], "gas's_bonds_Å": [0.996, 1.011], "nearest_contacts_Å": "H···O 1.47, H···O 1.56, O···Al 1.86, H···Si 2.38, H···O 2.44, O···O 2.48", "gas's_Bader_charge": -0.07, "from_its_centre_to_the_untouched_film's_nearest_atom_Å": 2.09, "film's_largest_move_Å": "Al 0.41", "film's_strain_energy_eV": 1.06, "film's_bonds_changed": {"broken": {"Al–O": 1}, "made": {"Al–O": 1}}, "gas's_atoms_from_its_centre_Å": "O -0.06 -0.03 0.02; H 0.35 0.09 -0.90; H 0.59 0.39 0.64", "film's_atoms_within_4_Å_of_that_centre": "Al -1.72 0.37 0.75; O 1.36 0.02 -1.97; O 0.99 0.93 2.05; O -1.08 -0.70 2.17; O -2.52 -0.26 -0.76; O -1.35 2.05 1.05; Al -0.76 -2.41 1.68; O 0.98 -2.36 1.65; O -0.89 1.09 -2.74; Si 0.07 0.03 3.09; Al 2.31 -1.38 -1.62; O 1.22 -2.70 -1.23; Si 0.41 0.32 -3.27; O -1.45 -3.07 0.21; O 3.17 -1.69 -0.06; Al -2.62 0.93 -2.37; O -3.42 0.40 1.46; Al -0.33 -3.56 -1.09; Al 1.97 -3.17 0.40; O -1.35 -2.68 -2.36; Si 1.98 2.15 2.57; Al -3.16 -1.71 -1.66"}}, "cell 2": {"energy_above_the_free_gas_eV": {"r²SCAN+rVV10": -1.25, "rev-vdW-DF2": -1.07, "PBE0-D3(BJ)": -1.1, "r²SCAN": -1.0}, "r²SCAN+rVV10": {"zero-point_energy_above_the_free_gas's_eV": 0.11, "gas's_wavenumbers_per_cm": [200, 310, 380, 510, 850, 910, 1630, 2620, 3680], "gas's_bonds_Å": [0.975, 1.025], "nearest_contacts_Å": "H···O 1.55, O···Al 2.04, H···O 2.17, H···Al 2.33, H···O 2.34, H···O 2.63", "gas's_Bader_charge": -0.06, "from_its_centre_to_the_untouched_film's_nearest_atom_Å": 2.35, "film's_largest_move_Å": "Al 0.28", "film's_strain_energy_eV": 0.69, "film's_bonds_changed": "none", "gas's_atoms_from_its_centre_Å": "O -0.03 0.06 0.01; H 0.94 -0.07 0.00; H -0.49 -0.85 -0.09", "film's_atoms_within_4_Å_of_that_centre": "Al -0.17 2.04 -0.47; O -1.51 -1.99 0.19; O 1.56 1.99 -0.23; O 1.40 0.33 2.25; Al -0.14 1.09 2.47; O -0.65 2.34 1.28; O -0.80 1.76 -2.07; Al -2.71 -0.81 0.61; O -2.69 0.91 0.67; O 0.12 -0.55 -2.97; Si -1.13 0.48 -2.98; O 2.56 -0.84 -1.92; O 0.95 -2.74 -1.78; Si 1.39 -1.55 -2.75; O 2.55 -1.91 1.43; O -2.47 -0.24 -2.47; O -1.53 0.14 3.16; Si 2.70 -0.56 2.44; Al 1.17 -3.05 1.90; O 0.35 -3.79 0.57; Si 2.68 2.57 -1.17; O -0.06 -2.66 2.96; O -0.72 3.90 -0.48"}}, "cell 3": {"energy_above_the_free_gas_eV": {"r²SCAN+rVV10": -1.72, "rev-vdW-DF2": -1.6, "PBE0-D3(BJ)": -1.63, "r²SCAN": -1.5}, "r²SCAN+rVV10": {"zero-point_energy_above_the_free_gas's_eV": 0.12, "gas's_wavenumbers_per_cm": [190, 250, 430, 470, 790, 870, 1640, 2950, 3700], "gas's_bonds_Å": [0.973, 1.008], "nearest_contacts_Å": "H···O 1.61, O···Al 1.94, H···O 2.41, H···O 2.51, O···O 2.76, O···O 2.76", "gas's_Bader_charge": -0.03, "from_its_centre_to_the_untouched_film's_nearest_atom_Å": 2.23, "film's_largest_move_Å": "O 0.46", "film's_strain_energy_eV": 0.56, "film's_bonds_changed": {"made": {"Al–O": 1}}, "gas's_atoms_from_its_centre_Å": "O 0.00 -0.05 -0.04; H 0.79 0.38 0.41; H -0.79 0.46 0.20", "film's_atoms_within_4_Å_of_that_centre": "Al -0.33 -1.91 -0.47; O 1.92 1.31 1.11; O -2.06 -1.58 0.38; O 0.63 -2.58 0.91; O 1.41 -1.71 -1.74; O -1.00 -1.48 -2.18; Al -2.14 -1.01 2.12; O -2.44 0.70 2.07; Si 0.46 -1.31 -3.02; O 0.42 0.25 -3.42; Si 3.06 1.98 0.15; O -0.89 -1.59 3.18; O -0.65 -3.73 -0.78; O 1.39 0.39 3.63; Al 1.91 2.05 2.76; O 2.60 2.81 -1.09"}}, "cell 4": {"energy_above_the_free_gas_eV": {"r²SCAN+rVV10": -1.49, "rev-vdW-DF2": -1.28, "PBE0-D3(BJ)": -1.39, "r²SCAN": -1.27}, "r²SCAN+rVV10": {"zero-point_energy_above_the_free_gas's_eV": 0.12, "gas's_wavenumbers_per_cm": [270, 410, 690, 860, 1160, 1260, 1600, 2030, 2980], "gas's_bonds_Å": [1.003, 1.063], "nearest_contacts_Å": "H···O 1.39, H···O 1.50, O···Al 1.77, H···Si 2.34, H···O 2.35, H···O 2.37", "gas's_Bader_charge": -0.1, "from_its_centre_to_the_untouched_film's_nearest_atom_Å": 1.87, "film's_largest_move_Å": "O 0.62", "film's_strain_energy_eV": 0.85, "film's_bonds_changed": "none", "gas's_atoms_from_its_centre_Å": "O -0.05 0.04 -0.03; H 0.35 0.04 0.96; H 0.50 -0.61 -0.56", "film's_atoms_within_4_Å_of_that_centre": "Al -1.78 -0.03 -0.39; O 1.15 -0.10 2.09; O 1.44 -1.44 -1.38; O 2.32 0.83 -0.10; O -2.01 1.57 0.62; Si 1.41 2.15 -0.69; O -1.28 -1.38 -1.88; O -2.28 -1.00 0.97; O 0.43 2.76 0.39; O 0.63 1.83 -2.10; Si 2.78 -0.57 -1.05; Al 2.56 0.86 1.76; Al 0.20 -2.25 -2.34; Si -1.73 -2.32 1.59; O -3.10 0.22 -1.58; Al 1.07 -1.55 3.02; Al -1.13 3.29 1.03; O -0.43 -2.47 2.68; O -1.39 -3.47 0.55; O 3.70 -1.36 -0.02"}}, "cell 5": {"energy_above_the_free_gas_eV": {"r²SCAN+rVV10": -1.26, "rev-vdW-DF2": -1.1, "PBE0-D3(BJ)": -1.14, "r²SCAN": -1.0}, "r²SCAN+rVV10": {"zero-point_energy_above_the_free_gas's_eV": 0.14, "gas's_wavenumbers_per_cm": [290, 380, 410, 600, 940, 1020, 1650, 3080, 3190], "gas's_bonds_Å": [1.001, 1.003], "nearest_contacts_Å": "H···O 1.71, H···O 1.73, O···Si 2.05, O···Al 2.24, H···O 2.34, H···O 2.38", "gas's_Bader_charge": -0.05, "from_its_centre_to_the_untouched_film's_nearest_atom_Å": 2.22, "film's_largest_move_Å": "O 0.25", "film's_strain_energy_eV": 0.87, "film's_bonds_changed": "none", "gas's_atoms_from_its_centre_Å": "O 0.02 -0.05 0.05; H -0.02 -0.09 -0.95; H -0.31 0.89 0.20", "film's_atoms_within_4_Å_of_that_centre": "Si 2.05 -0.08 0.34; Al -0.30 -1.50 1.73; O 2.04 -1.27 -0.87; O -0.12 2.56 -0.09; O 0.39 0.63 -2.47; O 2.13 1.29 -0.71; O -0.51 0.04 2.57; O 1.63 1.29 1.60; O 1.72 -1.21 1.58; O -0.26 -2.77 0.38; O -2.73 0.61 0.45; Al 1.05 -2.73 -0.80; O -1.45 -1.12 -2.51; Si 0.45 1.27 2.83; O -2.16 -1.79 1.46; Al 1.70 2.71 0.36; Al 2.04 1.18 -2.50; Si -0.61 -0.12 -3.44; Si -3.21 -0.56 1.47; Si -1.10 3.41 -1.00; O 3.84 0.01 0.58; O -0.20 2.71 2.89"}}}, "notes_on_the_results": {"doubts": ["The gas broke up or bonded to the film in 73 of the learned potential's 1152 relaxations to a site. Those runs are left out. Many starts force it into tight places, so that share isn't a likelihood. Such a reaction could hold it more tightly, or carry it through in another form."]}, "run_times": ["r²SCAN+rVV10 relaxation and vibrations of the free gas, in VASP (3 atoms): 507 s on 16 vCPUs (Intel Xeon).", "single points in r²SCAN+rVV10, then rev-vdW-DF2, then r²SCAN, then PBE0-D3(BJ), in VASP, 16 runs (3 to 115 atoms): 158 to 3,787 s each on 16 vCPUs (AMD EPYC, Intel Xeon).", "r²SCAN+rVV10 relaxation of the film alone, in VASP, 13 runs (112 atoms): 148 to 679 s each on 16 vCPUs (AMD EPYC, Intel Xeon).", "the search for sites and paths with the learned potential PET-MAD-S 1.6, 5 runs (115 atoms): 7,266 to 11,047 s each on 16 vCPUs (AMD EPYC, Intel Xeon).", "r²SCAN+rVV10 relaxation of the gas at a site, in VASP, 15 runs (115 atoms): 137 to 376 s each on 16 vCPUs (AMD EPYC, Intel Xeon).", "r²SCAN+rVV10 search for the saddle at a top, in VASP, 40 runs (115 atoms): 226 to 3,314 s each on 16 vCPUs (AMD EPYC, Intel Xeon).", "r²SCAN+rVV10 relaxations from both sides of the highest top, in VASP, 7 runs (115 atoms): 495 to 1,788 s each on 16 vCPUs (AMD EPYC, Intel Xeon).", "single points in r²SCAN+rVV10, in VASP, 10 runs (112 atoms): 176 to 669 s each on 16 vCPUs (AMD EPYC, Intel Xeon).", "r²SCAN+rVV10 vibrations of the gas in the held film, in VASP, 10 runs (115 atoms): 585 to 2,103 s each on 16 vCPUs (AMD EPYC, Intel Xeon)."]}